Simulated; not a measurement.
{"formula": "LaFeO3", "space_group": "Pnma", "property": "relaxed structure and formation energy", "method": {"name": "r²SCAN+U (U = 2.5 eV on Fe)", "program": "dft", "known_error": "On oxides and halides with a U in our tests, it missed measured formation enthalpies by 0.03 eV per atom and volumes by 1% on average. Its competing phases and elements may have used one too. Put on one zero, their energies agreed within 0.13 meV per atom in nine of ten, but about one magnetic run in fifty ended in another state."}, "notes": ["A learned potential took the relaxation's first steps, and DFT finished it. No distortion of lower symmetry was looked for, except any that an order of spins or orbitals brings, so the crystal may be unstable against one.", "The hull is built from a list of measured and predicted phases of these elements, in the same method. Most of those were relaxed by a learned potential and then loosely by DFT, which in a few left the potential's cell as it was.", "The energies of the metals with a U, and of O₂, F₂ and Cl₂, each have a shift that is fitted to measured formation enthalpies.", "A label such as O1 counts that element's sites, in the structure's order.", "The formation energy is relative to double hcp La, Fe's fitted energy and O₂'s fitted energy.", "In our tests on oxides, the gap in r²SCAN with a U missed measured ones by 0.5 eV on average, and was about as often too wide as too narrow.", "r²SCAN+U can choose the wrong magnetic order, or give one to a crystal that really has none."], "structure": {"cell": {"a": 5.588, "b": 7.869, "c": 5.557}, "sites": [["La", "4c", 0.0328, 0.25, 0.4928], ["Fe", "4a", 0, 0, 0], ["O", "4c", 0.4838, 0.25, 0.5769], ["O", "8d", 0.2154, 0.541, 0.716]], "relaxed_in": "r²SCAN+U (U = 2.5 eV on Fe)", "before_relaxation": {"source": "a measured one from the Crystallography Open Database", "space_group": "Pnma", "cell": {"a": 5.565, "b": 7.852, "c": 5.555}, "sites": [["La", "4c", 0.0289, 0.25, 0.4933], ["Fe", "4a", 0, 0, 0], ["O", "4c", 0.486, 0.25, 0.5741], ["O", "8d", 0.2173, 0.5394, 0.7182]]}}, "values": {"formation_energy_eV_per_atom": -2.848, "energy_above_hull_meV_per_atom": 0, "band_gap_eV": 2.69, "gap_is_direct": true, "least_direct_gap_eV": 2.69, "density_g_per_cm3": 6.6, "volume_Å3_per_atom": 12.22, "magnetic_order": "antiferromagnetic", "kind_of_order_is_decided_in_this_method": true, "net_moment_μB_per_formula_unit": 0.0, "dimensions_of_bonding": 3, "is_polar": false, "nearest_neighbours_Å": {"Fe–O": 2.01, "La–O": 2.41}, "neighbours": {"La": "10 O at 2.41 to 3.18 Å [2 more O at 3.32 Å]", "Fe": "6 O (2 at 2.01 and 4 at 2.02 Å) [FeO₆ octahedron]", "O1": "2 Fe at 2.02 Å (155° apart) and 4 La (2 at 2.41 to 2.56 and 2 at 3.10 to 3.18 Å)", "O2": "2 Fe at 2.01 and 2.02 Å (156° apart) and 3 La (1 at 2.44, 1 at 2.65 and 1 at 2.80 Å)"}, "shortest_distances_of_other_pairs_Å": {"La–Fe": 3.27, "La–La": 3.88, "Fe–Fe": 3.93}, "lowest_mixture_of_other_formulas": [{"formula": "La3FeO6", "space_group": "Cmc2_1", "share_of_atoms": 0.667, "formation_energy_eV_per_atom": -3.3, "structure_is_from": "the Materials Project"}, {"formula": "Fe2O3", "space_group": "R-3c", "share_of_atoms": 0.333, "formation_energy_eV_per_atom": -1.703, "structure_is_from": "the Materials Project"}], "energy_above_that_mixture_meV_per_atom": -80}, "measured": ["Measured at 275 K: a = 5.565 Å, b = 7.852 Å and c = 5.555 Å (Dixon et al., Journal of Solid State Chemistry, 2015; COD 1561805). The relaxed volume is 0.7% larger. In the measured cell, the relaxed fractional coordinates put every atom within 0.03 Å of its measured place.", "The measured enthalpy of formation is −2.848 eV per atom, at room temperature, taken here to be of the form with space group Pnma (quoted by Mutter et al., Materials, 2020).", "The measured magnetic order is antiferromagnetic, in a G-type pattern (quoted by Timrov et al., arXiv:2004.04142, 2020).", "The measured ordered moment of its Fe atoms is 4.4 μB, at 110 K, by neutron diffraction, on a polycrystal (Capone et al., Physica Status Solidi (B) Basic Research, 2021).", "The measured Néel temperature is about 742 K, by differential thermal analysis, on a polycrystal (Manchón-Gordón et al., Materials, 2023).", "The measured bulk modulus is 170 GPa, at 290 K, by high-pressure neutron diffraction, on a polycrystal (Capone et al., Physica Status Solidi (B) Basic Research, 2021).", "The measured highest Raman-active phonon that isn't an LO mode is 642 cm⁻¹, at 80 K, by Raman scattering, on a powder (Weber et al., arXiv:1609.07987, 2016).", "The measured hyperfine field of its Fe atoms is 55.8 T, at 10 K, by Mössbauer spectroscopy, on a powder (Scrimshire et al., Journal of Physics: Condensed Matter, 2018).", "The measured isomer shift of its Fe atoms is 0.37 mm/s, against α-iron, at 293 K, by Mössbauer spectroscopy, on a powder (Scrimshire et al., Journal of Physics: Condensed Matter, 2018).", "A measured enthalpy of formation is usually for about 298 K, and from the elements in their standard states. It includes zero-point motion and the heat that the compound and its elements take up from 0 K, which a calculated formation energy leaves out.", "A real order can be non-collinear, or repeat over a longer distance than any of the few arrangements that are calculated.", "An ordered moment that is measured by neutrons includes the orbital part, and in an antiferromagnet is lowered by zero-point fluctuations of the spins, while a calculated one is the spin within a sphere.", "Measured: density 6.63 g/cm³ (orthorhombic).", "Measured: density 6.656 g/cm³ (orthorhombic perovskite, Pbnm setting, X-ray density).", "Measured: formation enthalpy -1351 kJ/mol (compiled experimental thermochemistry).", "Measured: formation enthalpy -1374 kJ/mol (298 K).", "Measured: saturation moment per atom 0.0088 μB (orthorhombic perovskite, single crystal, in a saturating field, weak ferromagnetic moment of canted antiferromagnet).", "Measured: volume 12.14 Å³/atom (275 K, diffraction).", "Measured: volume 12.11 Å³/atom (diffraction).", "Measured: volume 12.10 Å³/atom (50 K, diffraction)."], "notes_on_the_results": {"notes": ["Through its 10 O, La shares faces with 2 La and 4 Fe, edges with 4 La and 4 Fe, and corners with 8 La. Through its 6 O, Fe shares faces with 4 La, edges with 4 La, and corners with 6 Fe (Fe–O–Fe 155 to 156°).", "Another structure of this formula, in space group R-3c, lies 6 meV per atom above the crystal.", "The relaxed crystal is itself among the listed phases, one from the Materials Project, and the Materials Project or the COD lists a sample in its space group.", "Occupations of the d shells' natural orbitals, out of 1 for each spin, with U = 2.5 eV on Fe: Fe, majority 1.00 × 3, 0.99 × 2 and minority 0.28 × 2, 0.10, 0.09 × 2.", "The band gap is direct, at the zone-boundary point k = (0, 0.5, 0.5). The conduction bands are as low at Γ, to within 0.01 eV. Here k is in the reciprocal axes of the conventional cell."]}, "run_times": {"relaxation_and_ground_state": ["r²SCAN+U single point, 16 runs: from 10 s (20 atoms, 36 k-points, light settings) to 33 s (40 atoms, 16 k-points, spin-polarised, light settings) on 4 vCPUs (AMD EPYC), summing to 6.0 min.", "r²SCAN+U single point, 7 runs (spin-polarised): from 8 s (20 atoms, 36 k-points, light settings) to 18 s (20 atoms, 150 k-points) on 16 vCPUs (AMD EPYC), summing to 79 s.", "r²SCAN+U relaxation, 2 runs (20 atoms, 36 k-points, spin-polarised): 15 s (5 steps) and 18 s (7 steps) on 16 vCPUs (AMD EPYC).", "r²SCAN+U single point with band energies, 2 runs (20 atoms, 150 k-points, spin-polarised): 23 s (bands at 46 k-points) and 26 s (bands at 92 k-points) on 16 vCPUs (AMD EPYC).", "Together these used 67 vCPU-minutes."]}}